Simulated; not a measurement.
{"formula": "Ba8Bi3Sb2", "space_group": "Cmmm", "property": "Bader charges", "method": {"name": "r²SCAN+rVV10, with Bader's analysis of the density", "program": "our DFT code", "known_error": "In our tests on over 100 crystals, our DFT code's and VASP's mean charges of an element differed by 0.01 e in the median, and by about 0.3 e at most, in perchlorates, where our DFT code's match a calculation with all the electrons."}, "notes": ["Sites are numbered by element in the order of the structure's list, and are given only where an element's atoms differ by 0.05 e or more.", "A Bader charge is not an oxidation state: in a salt it's usually smaller, and in an alloy it also counts how the atoms share the space.", "Our own script averages the atoms' charges, and gives any maximum of the density on a bond between two like atoms of a non-metal or metalloid to those atoms.", "Electrons between the atoms, as in an electride, count as an atom's unless the density has a maximum there.", "The values leave out spin–orbit coupling."], "caution": "The crystal's structure or ground state is in some doubt; see the notes after the results.", "structure": {"cell": {"a": 11.921, "b": 16.852, "c": 5.933}, "sites": [["Ba", "4i", 0, 0.1304, 0], ["Ba", "4i", 0, 0.3838, 0], ["Ba", "8q", 0.2365, 0.3759, 0.5], ["Bi", "2c", 0.5, 0, 0.5], ["Bi", "4g", 0.2281, 0, 0], ["Sb", "4j", 0, 0.2387, 0.5]], "relaxed_in": "r²SCAN+rVV10", "starting_structure": "a calculated one from the Alexandria database"}, "values": {"mean_charges_e": {"Ba": 1.2, "Bi": -1.83, "Sb": -2.07}, "charges_of_unlike_sites_e": {"Bi1": -1.67, "Bi2": -1.91}, "mean_basin_volumes_Å3": {"Ba": 34.6, "Bi": 60.0, "Sb": 69.6}}, "ground_state": {"method": "r²SCAN+rVV10", "program": "our DFT code", "energy_above_hull_meV_per_atom": 88, "magnetic_order": "ferromagnetic", "kind_of_order_is_decided_in_this_method": false}, "notes_on_the_results": {"notes": ["The remaining notes are on the crystal's structure and ground state.", "The magnetic order is undecided, since the lowest states are too close to rank with confidence. DFT often gives a metal weak moments that the real one lacks, so this one's may not be real."]}, "run_times": {"this_property": ["Our DFT code, r²SCAN+rVV10 single point with Bader charges (13 atoms, 144 k-points, spin-polarised): 66 s on 16 vCPUs (AMD EPYC)."]}}